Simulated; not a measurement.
{"property": "hyperfine couplings of a paramagnetic defect, as ESR and ENDOR would see them", "host": "SiGe, ordered as zinc blende (the real alloy is random)", "formula": "SiGe", "defect": "Sn on a site of Ge next to a vacancy of Si", "symbol": "Sn_Ge–v_Si", "charge": 0, "spin_S": "1", "method": "Every coupling is calculated by DFT, and not measured, in the plane-wave PAW program VASP 6.6.1 (a patched build), with the tensors as in Szász, Hornos, Marsman and Gali (Phys. Rev. B 88, 075202). Each is under its method's name: the screened hybrid HSE06; DD-PBE0, an unscreened hybrid with a share of 1/ε∞ = 0.081 of exact exchange (with ε∞ from HSE06 in our DFT code); the meta-GGA r²SCAN; or the GGA PBEsol. With less exact exchange a trapped carrier tends to spread further. The cell has 216 sites, on r²SCAN's lattice from our DFT code, with the Γ point alone, a cutoff of 400 eV and the PAW files Ge_GW, Si_GW and Sn_d_GW. The starting structure and the spin came from an earlier search over sites, shapes and spins, in r²SCAN and HSE06 in our DFT code. HSE06 relaxed it at that spin, aiming at forces under 0.05 eV/Å. Each method was then made self-consistent at that one structure and spin, from HSE06's orbitals. To show the one k-point's error, which is probably smaller in the hybrids, PBEsol was also run on a 2×2×2 Monkhorst–Pack mesh. It leaves out the frozen core's polarisation at Ge, Si and Sn. No quadrupole coupling is given for Ge, as the field gradient there depends too much on the PAW file or on spin–orbit coupling. No zero-field splitting is given, since this method can't give one for spins on heavier atoms or on separate anions. The calculation is scalar-relativistic, with no spin–orbit coupling, and so has no g shift and no orbital term. It has no vibrations either. Nuclear spins, moments and abundances are from EasySpin's table, after Stone (IAEA INDC(NDS)-0658 and 0650).", "lab_check": "For nuclei other than transition-metal guests' own, the method passed its check against 73 measured couplings of 45 centres: HSE06's median error in a coupling's size was 7%, with 65 within 30%. DD-PBE0's was 7%, r²SCAN's 10% and PBEsol's 19%. HSE06's median error in 16 measured quadrupole couplings' sizes was 8%, and 58 of 71 centres had the point group of their source's model. Signs weren't checked, and many of the measured values were read from abstracts or from others' tables. Another 8 measured centres have no finished calculation.", "known_error": "In tests in HSE06 on a few centres, the largest coupling of the atom with the most spin changed by up to 7% in a cell twice as large (5 centres, in SiC, AlN, Si₃N₄ and HfO₂), by up to 3% with a higher cutoff and finer grids (9 centres), and by under 1% when relaxed further (10). In the first two of those tests, weaker couplings changed by up to 11% and 6%. All of those were at the Γ point. For five more centres in smaller cells of InGaZnO₄, In₂O₃ and ZnO, three of them at a mean-value point, the higher cutoff and finer grids changed none by over 4%. In narrower gaps the spin reaches further, and the errors are larger: for Se⁺ in Si, in PBEsol, 512 sites on a mesh changed the nearest Si's coupling by about 20%, and a weaker one by over a factor of two. Each PAW file was tested on a few small radicals or free ions, against all-electron X2C in PySCF in the same functional, with the coupling's operator by our own code. Each isotope below has VASP's error in a for the worst test with s-like spin, and for the worst with pure p or d spin, whose a comes from polarisation alone, where there was such a test. Those errors are percentages of the all-electron HSE06 value, and a positive one lies on the side away from zero. With p or d spin, much of r²SCAN's and PBEsol's difference from HSE06 in a is this error in the core's treatment, so b and the atoms' spins compare the functionals more fairly. The field gradients weren't tested in that way. Quadrupole couplings of B, Zn, Ga, Ge and In may be somewhat off. Searching 61 defects again, with three times the random moves, found a lower state at 7 of their 183 stable charges (4%).", "definitions": "Couplings are for H = S·A·I, with the state's whole spin S, and include the sign of the isotope's magnetic moment. The isotropic part a is the contact term. The axial part b is half of the dipolar principal value of largest size, so an axial tensor has a + 2b along its axis and a − b across it. At g = 2, 28.0 MHz splits a line by 1 mT. Vzz is the electric field gradient's principal value of largest size, and η is |Vxx − Vyy|/|Vzz|. In the methods other than HSE06, b and Vzz are from the principal values whose axes lie nearest to HSE06's. An atom's spin is the net spin, in electrons, of all the space that is nearer to it than to any other atom, so a vacancy's is shared among its neighbours. The parts by angular momentum are those within its PAW sphere, which misses much of a diffuse orbital and can take in some of a neighbour's. Places are in Å from the defect's middle. They and the axes are in the Cartesian frame of the primitive cell below. A small v is a vacancy.", "notes": ["Another state, with S = 0, was relaxed too, and in HSE06 lies 0.07 eV above this one, which is too close to tell which is the ground state.", "In HSE06 12% of the net spin lies on the half of the cell's atoms that are furthest from the defect and from its main spins, so its couplings probably depend on the cell's size.", "In PBEsol on the mesh a level is partly filled, or a filled one lies above an empty one, so there the state isn't a gapped ground state at this spin."], "structure_in_HSE06": {"in_words": "One Sn lies 0.81 Å from a 4-fold site of Ge, with 3 Si at 2.69 to 2.70 Å and 3 Ge at 3.12 to 3.18 Å. A 4-fold site of Si is empty, 1.59 Å from the Sn.", "atoms_as_element_x_y_z_spin": ["Sn -0.46 0.46 0.45 -0.02", "Ge -0.95 -1.73 -1.71 0.27", "Ge 1.73 0.95 -1.71 0.27", "Ge 1.76 -1.76 0.97 0.27", "Si -2.23 2.23 -0.53 0.07", "Si 0.54 2.23 2.23 0.07", "Si -2.23 -0.54 2.23 0.07"]}, "spin_on_all_atoms_by_element": {"HSE06": {"Ge": 1.25, "Si": 0.76, "Sn": -0.02}, "DD-PBE0": {"Ge": 1.17, "Si": 0.83, "Sn": 0.01}, "r²SCAN": {"Ge": 1.22, "Si": 0.81, "Sn": -0.02}, "PBEsol": {"Ge": 1.1, "Si": 0.88, "Sn": 0.02}, "PBEsol on the mesh": {"Ge": 1.13, "Si": 0.85, "Sn": 0.02}}, "isotopes": {"¹¹⁹Sn": {"I": "1/2", "γ/2π_MHz/T": -15.966, "natural_abundance_percent": 8.59, "tests_on_radicals": {"with s-like spin": {"all_electron_a_in_HSE06_MHz": -4108, "VASP's_error_percent": {"HSE06": -2, "r²SCAN": -3, "PBEsol": 4}}, "with pure p spin": {"all_electron_a_in_HSE06_MHz": -1134, "VASP's_error_percent": {"HSE06": -9, "r²SCAN": -22, "PBEsol": 8}}, "VASP's_error_in_b_in_HSE06_percent": 0}}, "⁷³Ge": {"I": "9/2", "γ/2π_MHz/T": -1.49, "Q_barn": -0.19, "natural_abundance_percent": 7.73, "tests_on_radicals": {"with s-like spin": {"all_electron_a_in_HSE06_MHz": -209, "VASP's_error_percent": {"HSE06": 1, "r²SCAN": -2, "PBEsol": 1}}, "with pure p spin": {"all_electron_a_in_HSE06_MHz": -60.2, "VASP's_error_percent": {"HSE06": -3, "r²SCAN": -14, "PBEsol": 0}}, "VASP's_error_in_b_in_HSE06_percent": 1}}, "²⁹Si": {"I": "1/2", "γ/2π_MHz/T": -8.465, "natural_abundance_percent": 4.6832, "tests_on_radicals": {"with s-like spin": {"all_electron_a_in_HSE06_MHz": -416, "VASP's_error_percent": {"HSE06": 1, "r²SCAN": -5, "PBEsol": 2}}, "with pure p spin": {"all_electron_a_in_HSE06_MHz": -145, "VASP's_error_percent": {"HSE06": 3, "r²SCAN": -15, "PBEsol": 8}}, "VASP's_error_in_b_in_HSE06_percent": -1}}}, "about_the_shells": "No symmetry was imposed on the runs. The approximate point group has those of the crystal's operations that keep the nearby atoms within 0.07 Å (0.2 Å in a flexible network, if its bonds match), and the main spins and their couplings within 15%, in HSE06 or on a mesh if one was run. Spins and tensors are averaged over it, since the supercell and its k-point often have less symmetry than the defect. Where they split like nuclei by more than that, the group found is too low. A shell is the nuclei of one element that lie about as far from the defect's middle and whose principal values match within about 5% of the largest, by symmetry or by chance. Its values are their mean, and its place, neighbours and axis are those of one of them. Only the defect's own atoms, those with the most spin and the most strongly coupled are given, and none that lies nearly as close to the defect's image in the next cell. The values are for one frozen structure, whose spin can be gathered on fewer atoms than ESR finds. A real centre that hops or tunnels between like distortions shows their average, and one on another of the host's sites may differ.", "approximate_point_group": "C3v", "shells": [{"nucleus": "¹¹⁹Sn", "count": 1, "role": "the defect's own", "place_Å": "-0.46 0.46 0.45", "from_the_nearest_atom_with_the_most_spin_Å": 3.12, "neighbours": "3 Si at 2.69 to 2.70 Å", "spin_on_each_atom": {"HSE06": -0.018, "DD-PBE0": 0.007, "r²SCAN": -0.024, "PBEsol": 0.022, "PBEsol on the mesh": 0.024}, "spin_in_its_sphere_in_HSE06": {"s": -0.014, "p": -0.044, "d": 0.031, "f": 0.001}, "isotropic_a_MHz": {"HSE06": 296, "DD-PBE0": 145, "r²SCAN": 179, "PBEsol": 59.4, "PBEsol on the mesh": 59.5}, "axial_b_MHz": {"HSE06": 5.62, "DD-PBE0": 2.45, "r²SCAN": 5.7, "PBEsol": 1.3, "PBEsol on the mesh": 1.56}, "principal_values_in_HSE06_MHz": [307, 291, 291], "axis_of_b_in_HSE06": "0.58 -0.58 -0.58"}, {"nucleus": "⁷³Ge", "count": 3, "role": "the one with the most spin in HSE06", "place_Å": "1.73 0.95 -1.71", "neighbours": "3 Si at 2.40 to 2.45 Å", "spin_on_each_atom": {"HSE06": 0.272, "DD-PBE0": 0.219, "r²SCAN": 0.238, "PBEsol": 0.177, "PBEsol on the mesh": 0.206}, "spin_in_its_sphere_in_HSE06": {"s": 0.031, "p": 0.129}, "isotropic_a_MHz": {"HSE06": -52.4, "DD-PBE0": -43.8, "r²SCAN": -46.3, "PBEsol": -39.4, "PBEsol on the mesh": -42.2}, "axial_b_MHz": {"HSE06": -6.64, "DD-PBE0": -5.26, "r²SCAN": -5.9, "PBEsol": -4.07, "PBEsol on the mesh": -4.82}, "principal_values_in_HSE06_MHz": [-65.6, -45.7, -45.7], "axis_of_b_in_HSE06": "0.57 0.60 -0.57"}, {"nucleus": "²⁹Si", "count": 3, "place_Å": "-2.23 -0.54 2.23", "from_the_nearest_atom_with_the_most_spin_Å": 4.31, "neighbours": "3 Ge at 2.39 to 2.44 Å and 1 Sn at 2.70 Å", "spin_on_each_atom": {"HSE06": 0.066, "DD-PBE0": 0.062, "r²SCAN": 0.067, "PBEsol": 0.055, "PBEsol on the mesh": 0.063}, "spin_in_its_sphere_in_HSE06": {"s": 0.006, "p": 0.027}, "isotropic_a_MHz": {"PBEsol": -18.9, "PBEsol on the mesh": -26.0}, "axial_b_MHz": {"HSE06": -4.22, "DD-PBE0": -3.82, "r²SCAN": -4.06, "PBEsol": -3.18, "PBEsol on the mesh": -3.62}, "principal_values_in_HSE06_MHz": [-33.6, -21.0, -20.9], "axis_of_b_in_HSE06": "0.57 0.59 -0.57"}, {"nucleus": "²⁹Si", "count": 6, "place_Å": "-2.33 -3.25 -0.45", "from_the_nearest_atom_with_the_most_spin_Å": 2.4, "neighbours": "4 Ge at 2.39 to 2.41 Å", "spin_on_each_atom": {"HSE06": 0.04, "DD-PBE0": 0.039, "r²SCAN": 0.037, "PBEsol": 0.037, "PBEsol on the mesh": 0.038}, "spin_in_its_sphere_in_HSE06": {"s": 0.001, "p": 0.013, "d": 0.002}, "isotropic_a_MHz": {"PBEsol": -4.3, "PBEsol on the mesh": -6.33}, "axial_b_MHz": {"HSE06": -2.41, "DD-PBE0": -2.24, "r²SCAN": -2.23, "PBEsol": -2.03, "PBEsol on the mesh": -1.95}, "principal_values_in_HSE06_MHz": [-8.33, -1.4, -0.78], "axis_of_b_in_HSE06": "0.66 0.65 -0.37"}, {"nucleus": "²⁹Si", "count": 6, "place_Å": "-5.09 -6.02 -0.45", "from_the_nearest_atom_with_the_most_spin_Å": 6.09, "neighbours": "4 Ge at 2.40 Å", "spin_on_each_atom": {"HSE06": 0.014, "DD-PBE0": 0.014, "r²SCAN": 0.014, "PBEsol": 0.013, "PBEsol on the mesh": 0.014}, "spin_in_its_sphere_in_HSE06": {"s": 0.001, "p": 0.005, "d": 0.001}, "isotropic_a_MHz": {"HSE06": -2.64, "DD-PBE0": -2.48, "PBEsol": -2.76, "PBEsol on the mesh": -4.54}, "axial_b_MHz": {"HSE06": -0.93, "DD-PBE0": -0.92, "r²SCAN": -0.93, "PBEsol": -0.82, "PBEsol on the mesh": -0.75}, "principal_values_in_HSE06_MHz": [-4.49, -1.77, -1.65], "axis_of_b_in_HSE06": "0.68 0.67 -0.32"}, {"nucleus": "⁷³Ge", "count": 6, "place_Å": "4.64 3.71 -1.85", "from_the_nearest_atom_with_the_most_spin_Å": 4.01, "neighbours": "4 Si at 2.39 to 2.41 Å", "spin_on_each_atom": {"HSE06": 0.029, "DD-PBE0": 0.027, "r²SCAN": 0.028, "PBEsol": 0.025, "PBEsol on the mesh": 0.027}, "spin_in_its_sphere_in_HSE06": {"s": 0.002, "p": 0.017, "d": 0.001}, "isotropic_a_MHz": {"HSE06": -2.4, "DD-PBE0": -1.86, "r²SCAN": -2.61, "PBEsol": -1.6, "PBEsol on the mesh": -3.21}, "axial_b_MHz": {"HSE06": -0.94, "DD-PBE0": -0.86, "r²SCAN": -0.9, "PBEsol": -0.75, "PBEsol on the mesh": -0.79}, "principal_values_in_HSE06_MHz": [-4.28, -1.48, -1.43], "axis_of_b_in_HSE06": "0.60 0.63 -0.49"}, {"nucleus": "⁷³Ge", "count": 3, "place_Å": "4.58 0.93 -4.57", "from_the_nearest_atom_with_the_most_spin_Å": 4.04, "neighbours": "4 Si at 2.40 to 2.44 Å", "spin_on_each_atom": {"HSE06": 0.02, "DD-PBE0": 0.019, "r²SCAN": 0.02, "PBEsol": 0.018, "PBEsol on the mesh": 0.019}, "spin_in_its_sphere_in_HSE06": {"s": 0.002, "p": 0.012, "d": 0.001}, "isotropic_a_MHz": {"HSE06": -2.53, "DD-PBE0": -2.16, "r²SCAN": -2.67, "PBEsol": -2.11, "PBEsol on the mesh": -3.02}, "axial_b_MHz": {"HSE06": -0.67, "DD-PBE0": -0.61, "r²SCAN": -0.66, "PBEsol": -0.54, "PBEsol on the mesh": -0.55}, "principal_values_in_HSE06_MHz": [-3.86, -1.9, -1.82], "axis_of_b_in_HSE06": "0.58 0.58 -0.58"}, {"nucleus": "²⁹Si", "count": 6, "place_Å": "-5.11 -3.26 2.33", "from_the_nearest_atom_with_the_most_spin_Å": 5.99, "neighbours": "4 Ge at 2.40 Å", "spin_on_each_atom": {"HSE06": 0.01, "DD-PBE0": 0.012, "r²SCAN": 0.012, "PBEsol": 0.013, "PBEsol on the mesh": 0.012}, "spin_in_its_sphere_in_HSE06": {"p": 0.005}, "isotropic_a_MHz": {"PBEsol": -1.17, "PBEsol on the mesh": -3.34}, "axial_b_MHz": {"HSE06": -0.78, "DD-PBE0": -0.86, "r²SCAN": -0.87, "PBEsol": -0.88, "PBEsol on the mesh": -0.76}, "principal_values_in_HSE06_MHz": [-2.9, -0.57, -0.55], "axis_of_b_in_HSE06": "0.58 0.61 -0.53"}], "agreement_between_methods": {"about": "Each is against HSE06. The overlap is 1 − Σ|s − s′|/Σ(|s| + |s′|) over all atoms, and is 1 where their spins are the same. The counts and the mean are over the shells above that have a principal value of 5 MHz or more in HSE06, and the mean is of the changes' sizes, in the principal value whose axis lies nearest to that of HSE06's largest.", "DD-PBE0": {"overlap_of_the_atoms'_spins": 0.91, "shells_with_the_same_sign_of_a": "4 of 4", "same_strongest_shell": true, "mean_change_in_the_largest_principal_value_percent": 21}, "r²SCAN": {"overlap_of_the_atoms'_spins": 0.93, "shells_with_the_same_sign_of_a": "4 of 4", "same_strongest_shell": true, "mean_change_in_the_largest_principal_value_percent": 18}, "PBEsol": {"overlap_of_the_atoms'_spins": 0.82, "shells_with_the_same_sign_of_a": "4 of 4", "same_strongest_shell": true, "mean_change_in_the_largest_principal_value_percent": 33}}, "host_crystal": {"space_group": "F-43m", "primitive_cell_Å": ["2.7734 -2.7734 0.0000", "-2.7734 0.0000 -2.7734", "2.7734 2.7734 0.0000"], "supercell_matrix": [[3, 6, 3], [3, 0, 3], [3, 0, -3]], "nearest_image_Å": 16.6}, "run_times": ["a rough start in PBEsol or PBEsol+U, an HSE06 relaxation, and the couplings in HSE06 and then in the three other methods, and in PBEsol on a mesh, in VASP (215 atoms): 14,694 s on 32 vCPUs (AMD EPYC).", "a rough start in PBEsol or PBEsol+U and an HSE06 relaxation of the other state, in VASP (215 atoms): 7,704 s on 32 vCPUs (Intel Xeon)."]}